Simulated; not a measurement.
{"formula": "Sr3Sc2O6", "space_group": "I4/mmm", "property": "large polarons", "method": {"name": "r²SCAN, by Fröhlich's model and Feynman's solution of it, from the band masses, the Born charges and the vibrations at Γ", "program": "dft", "known_error": "In our tests on six simple semiconductors and halides, the electrons' coupling lay within 20% of the value that follows from measurements in five (listed by Devreese, arXiv:cond-mat/0004497) and was half of it in CuCl (whose measured phonon we took from memory), and holes, edges of d or f bands and compounds of Pb, Bi or Po weren't tested."}, "notes": ["Masses are in electron masses, at the polar phonons' energy from each band edge, and α is the Fröhlich coupling. The model leaves out short-range forces, which can trap a carrier whatever its α.", "Here k is in the reciprocal vectors of the cell that is given.", "The remaining notes are on the crystal's structure and ground state.", "The gap in r²SCAN is typically 20 to 30% too narrow, by our tests."], "caution": "Some of these results are doubtful; see the notes after them.", "structure": {"cell": {"a": 4.056, "c": 20.066}, "sites": [["Sr", "2a", 0, 0, 0], ["Sr", "4e", 0, 0, 0.1811], ["Sc", "4e", 0, 0, 0.3986], ["O", "4e", 0, 0, 0.3013], ["O", "8g", 0, 0.5, 0.0826]], "relaxed_in": "r²SCAN", "starting_structure": "a calculated one, made by putting other elements into a structure from the Materials Project or the Crystallography Open Database and relaxing it with the learned potential PET-OMat"}, "values": {"electron_frohlich_coupling": 5.16, "electron_polaron_binding_meV": 292, "electron_polaron_mass_m_e": null, "hole_frohlich_coupling": 4.98, "hole_polaron_binding_meV": 280, "hole_polaron_mass_m_e": null, "mean_longitudinal_polar_phonon_meV": 52}, "ground_state": {"method": "r²SCAN", "program": "dft", "energy_above_hull_meV_per_atom": 35, "magnetic_order": "none"}, "notes_on_the_results": {"notes": ["ε∞ is 3.74 and ε₀ is 24.8, and 1/ε∞ − 1/ε₀, as a mean over directions, is 0.225. The longitudinal polar modes that screen most lie between 20 and 89 meV. One mean stands for them only roughly.", "Electrons, at the zone-boundary point k = (0.5, 0.5, 0): the conductivity mass is 1.4, and α uses ⟨√m⟩² = 1.9. Summed over the polar modes, α is 5.16, and with a mean phonon of 52 meV the length √(ħ/2mω) is 6.1 Å. The polaron is bound by 292 meV, and its mass is 26. With the band's anisotropy, the coupling is taken to add to the polaron's mass as α = 7.38 would in a round band. By direction and band, the masses run from about 0.86 to 47 or more, so one mass stands for them only roughly. The polaron's mass counts as no value, since at so strong a coupling it rises steeply with any error in α, and the carrier may trap itself.", "Holes, at the zone-boundary point k = (0.5, 0.5, 0.5): the conductivity mass is 1.4, and α uses ⟨√m⟩² = 1.8. Summed over the polar modes, α is 4.98, and with a mean phonon of 52 meV the length √(ħ/2mω) is 6.4 Å. The polaron is bound by 280 meV, and its mass is 23. With the band's anisotropy, the coupling is taken to add to the polaron's mass as α = 7.13 would in a round band. By direction and band, the masses run from about 0.88 to 13 or more, so one mass stands for them only roughly. The polaron's mass counts as no value, since at so strong a coupling it rises steeply with any error in α, and the carrier may trap itself."]}, "run_times": {"this_property": ["r²SCAN DFPT Γ-point phonons, permittivity and Born charges with their ground state (11 atoms, 64 k-points, further k-points of its own for the field's response): 15 s on 16 vCPUs (AMD EPYC).", "r²SCAN single point with band energies, 2 runs (11 atoms, 64 k-points): 8 s (bands at 42 k-points) and 9 s (bands at 49 k-points) on 4 vCPUs (AMD EPYC).", "Together these used 5.1 vCPU-minutes."]}}